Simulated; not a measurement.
{"formula": "ScSe5", "space_group": "Cmcm", "property": "lattice thermal conductivity", "of": {"temperature_K": 300}, "method": {"name": "harmonic phonons by finite displacements in r²SCAN+rVV10", "program": "Our DFT code for the forces and phonopy 4.13 for the interpolation, with our own scripts for the force constants and sums", "known_error": "In our tests of r²SCAN, 11 of 136 crystals with a measured structure had an imaginary mode, and in 7 crystals whose lowest mode was at 20i to 73i cm⁻¹, VASP's lay within 9 cm⁻¹ of it."}, "notes": ["The electrons are smeared by 0.15 eV, which weakens any anomaly that comes from the Fermi surface.", "In a metal an imaginary mode can depend on the functional: in our test on a compound without moments, one of about 70i cm⁻¹ in r²SCAN was a real 75 in PBEsol.", "The k-points can move a metal's low modes far: in our tests a denser mesh raised one by half in one metal, and made a large imaginary one real in another.", "Wavevectors q are in the reciprocal axes of the conventional cell. After ≡ comes the shortest equivalent one."], "values": {"conductivity_W_per_m_K": null}, "structure": {"cell": {"a": 3.52, "b": 14.296, "c": 12.259}, "sites": [["Sc", "4c", 0, 0.1765, 0.25], ["Se", "4c", 0, 0.82, 0.25], ["Se", "8f", 0, 0.2835, 0.0632], ["Se", "8f", 0, 0.449, 0.6554]], "relaxed_in": "r²SCAN+rVV10", "starting_structure": "a calculated one from the Alexandria database"}, "ground_state": {"method": "r²SCAN+rVV10", "program": "our DFT code", "energy_above_hull_meV_per_atom": 128, "magnetic_order": "none"}, "notes_on_the_results": {"notes": ["No conductivity was calculated, since the Boltzmann equation needs every phonon to be real.", "There are imaginary modes at 1 of the 6 wavevectors that were calculated. The lowest calculated mode is 12i cm⁻¹ at the zone-boundary point q = (1, 0, 0) ≡ (0, 1, 0). It has 91% of its kinetic energy on Se, and moves the atoms mostly along c. Se moves furthest. So the crystal, as calculated, would probably distort at 0 K, unless zero-point motion prevents it. Heat can make such a structure stable, which harmonic phonons can't show. The interpolation between the waves goes down to 39i cm⁻¹, which may be its own error."]}, "run_times": {"this_property": ["Our DFT code, r²SCAN+rVV10 single point, 69 runs: from 17 s (12 atoms, 192 k-points) to 2.6 min (24 atoms, 224 k-points) on 16 vCPUs, summing to 85 min.", "phonopy, phonon spectrum and thermal properties from given force constants (12 atoms): 2 s on 4 vCPUs (AMD EPYC).", "phonopy, phonon density of states from given force constants (12 atoms): 2 s on 4 vCPUs (AMD EPYC).", "Together these used 23 vCPU-hours."]}}